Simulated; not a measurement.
{"formula": "Sr2Pb2GdCu3O8", "space_group": "P4/mmm", "property": "Mössbauer parameters", "of": {"nucleus": "155Gd"}, "method": {"name": "r²SCAN", "program": "dft", "known_error": "In our tests its isomer shifts missed 17 measured ones by 0.02 mm/s on average, of a range of 0.7."}, "notes": ["The parameters are for atoms at rest. Velocities are for the γ ray of 86.5 keV. They are calculated without the U, on the structure and in the magnetic order that r²SCAN+U gave. The coupling is eQVzz, for the ground level's tabulated quadrupole moment Q of +1270 mb (Stone, IAEA, INDC(NDS)-0833, 2021).", "The isomer shift is against a source in SmPd₃, from the density at the nucleus by a straight line that is fitted to the measured shifts of 17 sites. Thirteen of those sites are in closely related silicides, and none is in an oxide. In our tests on three metals, Vzz was 0.4 to 1.6 times the measured one.", "Spin–orbit coupling is left out, which can move the gradients at and beside Pb and Gd. In our tests it moved some heavy elements' by next to nothing, and Bi's in Bi₂Se₃ by over half.", "The gradients are those of the magnetic state, whose order, uneven filling of the orbitals or slight distortion can give a site a gradient or an asymmetry that the structure's symmetry forbids.", "The remaining notes are on the crystal's structure and ground state.", "In our tests on ten oxides and oxychlorides of divalent Cu, the gap in r²SCAN with a U missed measured ones by 0.4 eV on average, and was from 1.0 too narrow to 0.4 too wide.", "With spin–orbit coupling a gap in r²SCAN+U is usually too narrow, so it needn't be nearer the real one than the gap without.", "r²SCAN+U can choose the wrong magnetic order, or give one to a crystal that really has none.", "Where Cu is beyond divalent, the gap and the moments can be false: r²SCAN with a U gave both to LaCuO₃, whose films are paramagnetic metals (Wang et al., arXiv:2504.07369, 2025)."], "caution": "The crystal's structure or ground state is in some doubt; see the notes after the results.", "values": {"sites": {"Gd": {"isomer_shift_mm_per_s": 0.55, "quadrupole_coupling_mm_per_s": -3.17, "Vzz_1e21_V_per_m2": -7.21, "asymmetry": 0, "Vzz_axis": "along c"}}}, "structure": {"cell": {"a": 3.82, "c": 15.845}, "sites": [["Sr", "2g", 0, 0, 0.2205], ["Pb", "2h", 0.5, 0.5, 0.3865], ["Gd", "1a", 0, 0, 0], ["Cu", "1b", 0, 0, 0.5], ["Cu", "2h", 0.5, 0.5, 0.1067], ["O", "2g", 0, 0, 0.3826], ["O", "2h", 0.5, 0.5, 0.2511], ["O", "4i", 0, 0.5, 0.0938]], "relaxed_in": "r²SCAN+U (U = 3 eV on Cu)", "starting_structure": "a calculated one from the Materials Project"}, "ground_state": {"method": "r²SCAN+U", "program": "dft", "energy_above_hull_meV_per_atom": 13, "magnetic_order": "antiferromagnetic"}, "notes_on_the_results": {"notes": ["No hyperfine field is given, since in our tests at Eu and Gd its contact part was 3 to 8 times the whole measured field.", "The remaining notes are on the crystal's structure and ground state.", "The electrons with a U may settle in several states, and this is the lowest that a search found in this cell.", "The ground state's band edges weren't searched for again with spin–orbit coupling, so its gap with that may be too wide."]}, "run_times": {"this_property": ["r²SCAN single point, with its SCF unconverged (32 atoms, 18 k-points, spin-polarised): 8.7 min on 4 vCPUs (AMD EPYC).", "r²SCAN single point, 2 runs (32 atoms, spin-polarised): 1.8 min (100 k-points) and 2.2 min (18 k-points) on 16 vCPUs (AMD EPYC).", "r²SCAN single point with electric field gradients (32 atoms, 100 k-points, spin-polarised): 1.7 min on 16 vCPUs (AMD EPYC).", "Together these used 2.1 vCPU-hours."]}}